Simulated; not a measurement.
{"formula": "BiSc2SbO8", "space_group": "Cmmm", "property": "band gap", "method": {"name": "HSE06, without phonons or spin–orbit coupling, but for the values that name the coupling", "program": "dft", "known_error": "In our tests on 31 oxides and halides of Zn, Cd, Ga, In, Ge, Sn or Sb, HSE06's gap was nearly always narrower than the measured one, by 0.55 eV on average."}, "notes": ["The change that spin–orbit coupling makes to the gap is from HSE06 made self-consistent with it."], "values": {"band_gap_eV": 2.15, "gap_type": "direct", "valence_top_at": "Γ", "conduction_bottom_at": "Γ", "least_direct_gap_eV": 2.15, "band_gap_with_spin_orbit_eV": 2.19, "least_direct_gap_with_spin_orbit_eV": 2.19}, "structure": {"cell": {"a": 6.661, "b": 6.923, "c": 6.429}, "sites": [["Bi", "2a", 0, 0, 0], ["Sc", "4l", 0, 0.5, 0.2566], ["Sb", "2d", 0, 0, 0.5], ["O", "4g", 0.3066, 0, 0], ["O", "4h", 0.2947, 0, 0.5], ["O", "8n", 0, 0.191, 0.263]], "relaxed_in": "r²SCAN", "starting_structure": "a calculated one from the Alexandria database"}, "ground_state": {"method": "r²SCAN", "program": "dft", "energy_above_hull_meV_per_atom": 21, "band_gap_eV": 1.1, "band_gap_with_spin_orbit_eV": 1.14, "magnetic_order": "none"}, "run_times": {"this_property": ["HSE06 single point with band energies (12 atoms, 108 k-points, bands at 4 k-points): 22 s on 16 vCPUs (AMD EPYC).", "HSE06 single point (12 atoms, 32 k-points): 10 s on 16 vCPUs (AMD EPYC).", "HSE06+SOC single point (12 atoms, 32 k-points): 37 s on 16 vCPUs (AMD EPYC).", "Together these used 18 vCPU-minutes."]}}